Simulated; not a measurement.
{"formula": "KCuCrCl6", "space_group": "C2", "property": "relaxed structure and formation energy", "method": {"name": "r²SCAN+U+rVV10 (U = 1 eV on Cr)", "program": "dft", "known_error": "On oxides and halides with a U in our tests, it missed measured formation enthalpies by 0.03 eV per atom and volumes by 2% on average. Its competing phases and elements may have used any of our builds. Put on one zero, their energies agreed within 0.13 meV per atom in nine of ten, but about one magnetic run in fifty ended in another state."}, "notes": ["A learned potential took the relaxation's first steps, and DFT finished it. No distortion of lower symmetry was looked for, except any that an order of spins or orbitals brings, so the crystal may be unstable against one.", "The hull is built from a list of measured and predicted phases of these elements, in the same method. Most of those were relaxed by a learned potential and then loosely by DFT, which in a few left the potential's cell as it was.", "The energies of the metals with a U, and of O₂, F₂ and Cl₂, each have a shift that is fitted to measured formation enthalpies.", "A label such as Cl1 counts that element's sites, in the structure's order.", "The formation energy is relative to bcc K, fcc Cu, Cr's fitted energy and Cl₂'s fitted energy.", "Our list of phases has no other structure of this formula, so none was compared.", "r²SCAN binds monovalent Cu in halides too weakly against divalent Cu and the metal, by 0.3 to 0.5 eV for each Cu atom in our tests against measurement. So it makes the real CuCl, CuBr and CuI unstable, and halides with less Cu too stable.", "Its gap is called direct or indirect in the zone of the magnetic cell, which is twice as large as the crystal's primitive cell and folds its bands.", "r²SCAN+U+rVV10 can choose the wrong magnetic order, or give one to a crystal that really has none."], "caution": "Some of these results are doubtful; see the notes after them.", "values": {"formation_energy_eV_per_atom": -1.356, "energy_above_hull_meV_per_atom": 36, "band_gap_eV": 0.9, "gap_is_direct": false, "least_direct_gap_eV": 0.92, "density_g_per_cm3": 2.69, "volume_Å3_per_atom": 25.17, "magnetic_order": "antiferromagnetic", "kind_of_order_is_decided_in_this_method": true, "net_moment_μB_per_formula_unit": 0.0, "dimensions_of_bonding": 3, "is_polar": true, "nearest_neighbours_Å": {"Cr–Cl": 2.31, "Cu–Cl": 2.31, "K–Cl": 3.07}, "neighbours": {"K": "6 Cl (4 at 3.07 and 2 at 3.08 Å) [KCl₆ octahedron, angles 77 to 114°]", "Cu": "6 Cl (2 at 2.31, 2 at 2.32 and 2 at 2.70 Å) [CuCl₆ octahedron, uneven bonds, angles 80 to 97°]", "Cr": "6 Cl (2 at 2.31 and 4 at 2.38 Å) [CrCl₆ octahedron, angles 82 to 100°]", "Cl1": "1 Cu at 2.31 Å, 1 Cr at 2.38 Å (Cu–Cl–Cr 97°) and 1 K at 3.07 Å", "Cl2": "1 Cr at 2.31 Å, 1 Cu at 2.70 Å (Cr–Cl–Cu 92°) and 1 K at 3.07 Å", "Cl3": "1 Cu at 2.32 Å, 1 Cr at 2.38 Å (Cu–Cl–Cr 101°) and 1 K at 3.08 Å"}, "shortest_distances_of_other_pairs_Å": {"Cu–Cr": 3.5}, "lowest_mixture_of_other_formulas": [{"formula": "K3Cr2Cl9", "space_group": "P6_3/mmc", "share_of_atoms": 0.518, "formation_energy_eV_per_atom": -1.809, "structure_is_by_analogy": true}, {"formula": "CuCl2", "space_group": "C2/m", "share_of_atoms": 0.333, "formation_energy_eV_per_atom": -0.73, "structure_is_from": "the Materials Project"}, {"formula": "CrCl3", "space_group": "R-3", "share_of_atoms": 0.148, "formation_energy_eV_per_atom": -1.428, "structure_is_from": "the Materials Project"}], "energy_above_that_mixture_meV_per_atom": 36}, "structure": {"cell": {"a": 6.402, "b": 10.39, "c": 6.821, "beta": 93.04}, "sites": [["K", "2a", 0, 0, 0], ["Cu", "2b", 0, 0.3162, 0.5], ["Cr", "2b", 0, 0.6531, 0.5], ["Cl", "4c", 0.1258, 0.4798, 0.7019], ["Cl", "4c", 0.1621, 0.7965, 0.7182], ["Cl", "4c", 0.1906, 0.1619, 0.6769]], "relaxed_in": "r²SCAN+U+rVV10 (U = 1 eV on Cr)", "before_relaxation": {"source": "a calculated one from the Alexandria database", "space_group": "P312", "cell": {"a": 6.288, "c": 7.004}, "sites": [["K", "1a", 0, 0, 0], ["Cu", "1d", "1/3", "2/3", 0.5], ["Cr", "1f", "2/3", "1/3", 0.5], ["Cl", "6l", 0.3765, 0.0128, 0.3074]]}}, "notes_on_the_results": {"notes": ["The crystal's relaxation began in space group P312 with 9 atoms in the primitive cell, and didn't keep that symmetry.", "Through its 6 Cl, Cu shares edges with 3 Cr. Through its 6 Cl, Cr shares edges with 3 Cu. That count leaves out K.", "Occupations of the d shells' natural orbitals, out of 1 for each spin, with U = 1 eV on Cr: Cr, majority 0.98 × 3, 0.38, 0.36 and minority 0.26, 0.25, 0.09, 0.08 × 2.", "The crystal has moments on Cu, which has no U, and in our tests on such compounds the gap in r²SCAN+U+rVV10 was typically a third of HSE06's."]}, "run_times": {"relaxation_and_ground_state": ["The learned potential PET-OMat, first guess at the structure, which DFT may not use (9 atoms): 8 s on 4 vCPUs (Intel Xeon).", "r²SCAN+U+rVV10 single point, 9 runs (9 atoms): from 14 s to 45 s (both of those: 4×4×4 k-mesh, spin-polarised) on 4 vCPUs (Intel Xeon), summing to 4.9 min.", "r²SCAN+U+rVV10 single point, 23 runs (spin-polarised): from 7 s (9 atoms, 96 k-points, light settings) to 46 s (36 atoms, 36 k-points, light settings) on 16 vCPUs, summing to 8.1 min.", "r²SCAN+U+rVV10 search for the lowest filling of the orbitals (9 atoms, 12 k-points, spin-polarised, light settings): 39 s on 4 vCPUs (Intel Xeon).", "r²SCAN+U+rVV10 relaxation, 5 runs (spin-polarised): from 23 s (9 atoms, 80 k-points, 5 steps) to 36 s (9 atoms, 96 k-points, 6 steps) on 16 vCPUs (Intel Xeon), summing to 2.4 min.", "r²SCAN+U+rVV10 single point with band energies, 2 runs (18 atoms, 96 k-points, spin-polarised): 56 s (bands at 47 k-points) and 2.1 min (bands at 104 k-points) on 16 vCPUs (Intel Xeon).", "Together these used 4.0 vCPU-hours."]}}